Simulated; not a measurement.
{"property": "adsorption energy", "adsorbate": "SiH4", "adsorbate_name": "silane", "adsorbate_formula": "H4Si", "surface": "bare amorphous Al₂O₃", "series": ["Adsorption of the hydrides of Si, P, S and Cl on bare amorphous Al₂O₃, changing the element", "Adsorption of the chlorosilanes on bare amorphous Al₂O₃, changing the number of Cl", "Adsorption of SiH4 on bare Al₂O₃, changing its form and face", "Adsorption of SiH4 on amorphous Al₂O₃, changing how the surface is ended"], "definition": "The energy of the slab with one adsorbate, less those of the relaxed clean slab and the free adsorbate, so that a negative one means binding. It has no zero-point, thermal or spin–orbit term.", "method": "Plane-wave PAW DFT, with a dipole correction and Gaussian smearing of 0.01 eV, extrapolated to none. r²SCAN+rVV10 relaxed the slabs at a cutoff of 570 eV with the Γ point. rev-vdW-DF2, RPBE-D3, HSE06-D3 and ωB97M-V are self-consistent single points on those structures, at 510 eV (570 for ωB97M-V). D3 is the dftd3 library's, with zero damping for RPBE and Becke–Johnson damping for HSE06. The free adsorbate is in a box, at Γ. The DFT code's cutoffs are the middle of a smooth edge, and its single points have its search for lower electronic states. The slab's runs have no spin, and that with the adsorbate was tested for a magnetic state.", "slab": "The slab was cut from a glass that the learned potential PET-MAD-S 1.6 quenched from the melt, and that r²SCAN+rVV10 relaxed to zero stress. Its lower part is held, and carries three split water molecules. That potential placed the water, and annealed the slab, and r²SCAN+rVV10 then chose among several forms. Its cell has 36 Al, 57 O and 6 H, and one adsorbate on one side, which is 0.90 per nm².", "search": "The learned potential PET-MAD with D3 proposed poses from 80 starts and 48 further moves, and a second search proposed other sites for a product. DFT took a few steps in 12 trials, and went on to relax 5. The search was for the whole molecule, and didn't look for its reactions, whose products may lie much lower. Starts were put in contact, so a barrier may lie between the gas and a structure here.", "known_errors": "Against 25 measured energies of small molecules on bare MgO, TiO₂ and ZnO, r²SCAN+rVV10 passed our check. It missed them by 0.12 eV on average (20% of their mean), always binding too strongly, and changes between like cases by 0.08 eV (23%). The other methods' errors in the energies were 9% in rev-vdW-DF2, 17% in RPBE-D3, 24% in HSE06-D3 and 19% in ωB97M-V. None of those adsorbates had Si, so this case counts as unchecked. In 76 adsorptions of molecules on silicon and, less often, its oxide and nitride, mostly weak ones, the mean differences from our values corrected to CCSD(T) were 8% (0.05 eV) for r²SCAN+rVV10, 10% for rev-vdW-DF2, 12% for ωB97M-V, 15% for RPBE-D3 and 17% for HSE06-D3. In 70 random cases, two searches that were at least as thorough as this one differed by over 0.05 eV in five (by up to 1.2 eV, or about 50%), and in a sixth only one of them found a minimum with the molecule whole. So a lower structure is missed in a few per cent or more. In 25 cases, 1.3 to 2 times the area moved the energy by 0.02 eV on average (1%), and 0.19 at most. In 27 cases on nine crystalline faces, a slab half as thick again moved it by 0.01 eV on average (1%) and 0.08 at most, but on rutile TiO₂(110) the thickness moved it by up to 0.3 eV (12%). ", "notes": ["This is one patch of 1.1 nm² of one glass, whose sites differ from each other and from other patches'."], "adsorption_energy_eV": {"r²SCAN+rVV10": -0.4, "rev-vdW-DF2": -0.35, "RPBE-D3": -0.33, "HSE06-D3": -0.48, "ωB97M-V": -0.41}, "agreement": "The 5 functionals agree on the sign. They span 0.15 eV, or 37% of r²SCAN+rVV10's value.", "lower_product_from_another_start": {"about": "So in r²SCAN+rVV10 the whole adsorbate is at best metastable. The barrier to this wasn't calculated and may be high, and other products may lie lower.", "binding": "It is split into SiH3 (bonded to the surface's O) and H (bonded to the surface's Al). Within the adsorbate 1 Si–H bond opened.", "energy_from_the_same_zero_eV": {"r²SCAN+rVV10": -1.44, "rev-vdW-DF2": -1.32, "RPBE-D3": -1.22, "HSE06-D3": -1.51, "ωB97M-V": -1.47}}, "in_r²SCAN+rVV10": {"geometry": {"about": "A bond here is a distance within 0.4 Å of the sum of two covalent radii, or 0.3 Å with H, and a partial one within about 0.7 Å.", "binding": "Its H is near enough to the surface's Al for a long or partial bond. Within the slab 1 Al–O bond formed.", "bonds_to_the_surface": {"adsorbate H (which had bonds to 1 Si) to surface Al (which had bonds to 4 O)": {"ang": [2.05], "bond_index_ICOBI": [0.14]}}, "height_of_its_lowest_Si_over_the_outermost_O_ang": 1.53, "its_most_changed_bonds_free_and_adsorbed_ang": {"Si–H": [[1.481, 1.509], [1.481, 1.472], [1.481, 1.478], [1.481, 1.478]]}, "largest_move_in_the_slab_but_for_H_ang": {"O": 0.54}, "shortest_distance_to_its_periodic_images_ang": 8.28}, "parts_of_the_energy_eV": {"straining_the_slab": 0.1, "straining_the_adsorbate": 0.04, "joining_the_two_in_those_shapes": -0.54}, "rVV10's_term_within_the_whole_eV": -0.16, "bader_charges_e": {"net_on_the_adsorbate's_atoms": 0.01, "at_its_closest_bonds_before_and_after": {"adsorbate H (which had bonds to 1 Si)": [-0.69, -0.75], "surface Al (which had bonds to 4 O)": [2.56, 2.56]}}, "dipole_of_the_free_adsorbate_debye": 0.0, "shift_of_the_vacuum_level_on_adsorption_eV": -0.61, "vibrations": {"about": "Harmonic and unscaled. The slab is fixed. Modes against the surface are rough, and those under 100 cm⁻¹ aren't listed.", "free_per_cm": [2243, 2243, 2242, 2233, 977, 977, 908, 907, 907], "adsorbed_per_cm": [2295, 2262, 2248, 2112, 1039, 952, 920, 900, 875, 378, 302, 171, 102], "change_of_zero_point_energy_on_adsorption_eV": 0.06}, "other_relaxed_structures": [{"binding": "Its H is near enough to the surface's Al for a long or partial bond.", "closest_bonds": ["adsorbate H (which had bonds to 1 Si) to surface Al (which had bonds to 4 O), 2.14 Å"], "energy_from_the_same_zero_eV": -0.4}], "structure": {"about": "In Å, from the slab's nearest atom, with z along the outward normal.", "cell_ang": [[10.363, 0.0, 0.0], [-0.074, 10.699, 0.0], [0.0, 0.0, 27.0]], "adsorbate": ["Si -1.37 -0.08 2.76", "H -1.98 1.25 2.94", "H 0.08 -0.10 3.07", "H -1.51 -0.47 1.31", "H -2.08 -1.14 3.50"], "nearest_atoms_of_the_slab": ["Al 0.00 0.00 0.00", "O 0.35 -1.72 -0.03", "O -0.05 1.62 0.54", "O -1.21 0.09 -1.41", "O -3.79 -0.82 -0.31", "Al -2.87 0.62 -0.99", "O -2.66 2.02 0.06", "Al -0.78 -2.72 -0.83", "Al -1.03 3.11 0.27", "O -2.31 -3.39 -0.26", "Al -3.88 -2.59 -0.50", "O 1.63 0.31 -0.71"]}}, "orbital_levels_from_the_vacuum_eV": {"about": "A thin slab's edges differ from a thick crystal's, and may be those of either face. An empty level within 1.2 eV of the vacuum is left out.", "r²SCAN+rVV10": {"clean_slab_over_the_whole_zone": {"highest_filled": -7.2, "lowest_empty": -2.87}, "free_adsorbate": {"highest_filled": -8.83}, "with_the_adsorbate_on_the_mesh": {"highest_filled": -6.67, "lowest_empty": -2.25, "shares_of_those_on_the_adsorbate": [0.0, 0.04]}}, "HSE06": {"clean_slab_over_the_whole_zone": {"highest_filled": -8.03, "lowest_empty": -2.64}, "free_adsorbate": {"highest_filled": -9.45}, "with_the_adsorbate_on_the_mesh": {"highest_filled": -7.49, "lowest_empty": -2.02, "shares_of_those_on_the_adsorbate": [0.0, 0.05]}}}, "runs_below": "They are those on the slab with its adsorbate, and any that ran out of memory. The references' had like inputs, and are left out with their warnings. The first steps were stopped after six on purpose, which the DFT code can call a failure.", "run_times": ["search for poses with the learned potential PET-MAD-S 1.6.0 and D3 (104 atoms): 1,531 s on 16 vCPUs (AMD EPYC).", "r²SCAN+rVV10 first steps from several poses in the DFT code, 4 runs (104 atoms): 108 to 220 s each on 8 vCPUs (AMD EPYC).", "r²SCAN+rVV10 relaxation, 5 runs (104 atoms): 29 to 100 s each on 8 vCPUs (AMD EPYC).", "relaxations with a learned potential, and not DFT (104 atoms): 21 s on one shared H100.", "r²SCAN+rVV10 forces at displaced structures, for vibrations, in the DFT code (104 atoms): 706 s on 8 vCPUs (AMD EPYC).", "r²SCAN+rVV10 single point, 3 runs (104 atoms): 76 to 188 s each on 8 vCPUs (AMD EPYC).", "rev-vdW-DF2 and RPBE single points, 2 runs (104 atoms): 37 to 39 s each on 8 vCPUs (AMD EPYC).", "HSE06 single point, 2 runs (104 atoms): 16 to 17 s each on one H200.", "ωB97M-V single point, 2 runs (104 atoms): 20 to 24 s each on one H200."]}